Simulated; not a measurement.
{"formula": "La2MgIr3Sn4", "space_group": "P-4m2", "property": "Mössbauer parameters", "of": {"nucleus": "119Sn"}, "method": {"name": "r²SCAN", "program": "dft", "known_error": "In our tests its isomer shifts missed 27 measured ones by 0.12 mm/s on average, and its splittings were typically a quarter off, and too large for tin(II)."}, "notes": ["The parameters are for atoms at rest. Velocities are for the γ ray of 23.87 keV. The splitting has the sign of eQVzz, for the excited level's tabulated quadrupole moment Q of −132 mb (Stone, IAEA, INDC(NDS)-0833, 2021). A site's number counts its element's sites in the structure's order.", "The isomer shift is against CaSnO₃ or SnO₂, from the density at the nucleus by a straight line that is fitted to the measured shifts of 27 sites. How well it ranks similar crystals hasn't been tested.", "Spin–orbit coupling is left out, which can move the gradients at and beside Ir and Sn. In our tests it moved some heavy elements' by next to nothing, and Bi's in Bi₂Se₃ by over half."], "structure": {"cell": {"a": 4.499, "c": 11.241}, "sites": [["La", "2g", 0, 0.5, 0.2607], ["Mg", "1a", 0, 0, 0], ["Ir", "1b", 0.5, 0.5, 0], ["Ir", "2g", 0, 0.5, 0.627], ["Sn", "1c", 0.5, 0.5, 0.5], ["Sn", "1d", 0, 0, 0.5], ["Sn", "2g", 0, 0.5, 0.8589]], "relaxed_in": "r²SCAN", "starting_structure": "a calculated one from the Alexandria database"}, "values": {"sites": {"Sn1": {"isomer_shift_mm_per_s": 1.55, "quadrupole_splitting_mm_per_s": 0.56, "Vzz_1e21_V_per_m2": -6.72, "asymmetry": 0, "Vzz_axis": "along c"}, "Sn2": {"isomer_shift_mm_per_s": 1.51, "quadrupole_splitting_mm_per_s": 0.59, "Vzz_1e21_V_per_m2": -7.11, "asymmetry": 0, "Vzz_axis": "along c"}, "Sn3": {"isomer_shift_mm_per_s": 1.65, "quadrupole_splitting_mm_per_s": 0.27, "Vzz_1e21_V_per_m2": -2.98, "asymmetry": 0.7, "Vzz_axis": "along c (towards a neighbouring Ir)"}}, "mean_isomer_shift_mm_per_s": 1.59}, "ground_state": {"method": "r²SCAN", "program": "dft", "energy_above_hull_meV_per_atom": 64, "magnetic_order": "none"}, "notes_on_the_results": {"notes": ["By Löwdin's projections, Sn1's valence shell holds 1.33 s and 2.74 p electrons, of which the p orbital along the axis of Vzz holds 1.00 electrons, and the two across it 0.87 each on average; Sn2's valence shell holds 1.31 s and 2.74 p electrons, of which the p orbital along the axis of Vzz holds 1.00 electrons, and the two across it 0.87 each on average; Sn3's valence shell holds 1.44 s and 3.22 p electrons, of which the p orbital along the axis of Vzz holds 1.03 electrons, and the two across it 1.09 each on average. These counts move charge from anions to cations, so they compare only between sites with like neighbours, and to about 0.03 electron. In our tests an imbalance of under 0.2 electron followed the gradient poorly. In a few test crystals an s electron was worth about +3.6 mm/s of shift, and a p electron −0.4."]}, "run_times": {"this_property": ["r²SCAN single point with electric field gradients (10 atoms, 1,620 k-points): 27 s on 16 vCPUs (AMD EPYC).", "r²SCAN single point with electric field gradients (10 atoms, 784 k-points): 2.2 min on 4 vCPUs (Intel Xeon).", "r²SCAN single point (10 atoms, 384 k-points): 46 s on 4 vCPUs (AMD EPYC).", "Together these used 19 vCPU-minutes."]}}